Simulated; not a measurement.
{"formula": "Y2Rh3Cu", "space_group": "R-3m", "property": "relaxed structure and formation energy", "method": {"name": "r²SCAN", "program": "dft", "known_error": "On alloys and other crystals with few anions or none in our tests, it missed measured formation enthalpies by 0.05 eV per atom and volumes by 1.5% on average. Its competing phases and elements may have used any of our builds. Put on one zero, their energies agreed within 0.13 meV per atom in nine of ten, but about one magnetic run in fifty ended in another state."}, "notes": ["A learned potential took the relaxation's first steps, and DFT finished it. No distortion of lower symmetry was looked for, except any that an order of spins or orbitals brings, so the crystal may be unstable against one.", "The hull is built from a list of measured and predicted phases of these elements, in the same method. Most of those were relaxed by a learned potential and then loosely by DFT, which in a few left the potential's cell as it was.", "In our tests the cohesive energies of 22 transition metals missed by 0.4 eV per atom on average, and a compound carries its elements' errors in proportion.", "The states at the Fermi level are averaged over about 0.1 eV.", "The formation energy is relative to hcp Y (ferromagnetic in r²SCAN, unlike the real metal; the moments lower that metal by about 40 meV per Y atom), fcc Rh and fcc Cu.", "Our list of phases has no other structure of this formula, so none was compared."], "structure": {"cell": {"a": 5.406, "c": 12.239}, "sites": [["Y", "6c", 0, 0, 0.372], ["Rh", "9d", 0.5, 0, 0.5], ["Cu", "3a", 0, 0, 0]], "relaxed_in": "r²SCAN", "before_relaxation": {"source": "a calculated one from the Alexandria database", "space_group": "R-3m", "cell": {"a": 5.452, "c": 12.396}, "sites": [["Y", "6c", 0, 0, 0.3723], ["Rh", "9d", 0.5, 0, 0.5], ["Cu", "3a", 0, 0, 0]]}}, "values": {"formation_energy_eV_per_atom": -0.661, "energy_above_hull_meV_per_atom": 24, "cohesive_energy_eV_per_atom": 5.4, "band_gap_eV": 0.0, "states_at_fermi_level_per_eV_per_atom": 0.76, "unenhanced_sommerfeld_coefficient_mJ_per_K2_per_mol_of_atoms": 1.78, "density_g_per_cm3": 8.85, "volume_Å3_per_atom": 17.21, "magnetic_order": "none", "dimensions_of_bonding": 3, "is_polar": false, "nearest_neighbours_Å": {"Rh–Cu": 2.57, "Y–Rh": 2.96}, "neighbours": {"Y": "9 Rh (3 at 2.96 and 6 at 3.12 Å), 4 Y (1 at 3.13 and 3 at 3.26 Å) and 3 Cu at 3.16 Å", "Rh": "2 Cu at 2.57 Å, 4 Rh at 2.70 Å and 6 Y (2 at 2.96 and 4 at 3.12 Å) [icosahedron]", "Cu": "6 Rh at 2.57 Å and 6 Y at 3.16 Å [icosahedron]"}, "lowest_mixture_of_other_formulas": [{"formula": "YRh2", "space_group": "Fd-3m", "share_of_atoms": 0.5, "formation_energy_eV_per_atom": -0.774, "structure_is_from": "the Materials Project"}, {"formula": "YRh", "space_group": "Pm-3m", "share_of_atoms": 0.25, "formation_energy_eV_per_atom": -0.874, "structure_is_from": "the Materials Project"}, {"formula": "YRhCu4", "space_group": "Cmmm", "share_of_atoms": 0.25, "formation_energy_eV_per_atom": -0.317, "structure_is_by_analogy": true}], "energy_above_that_mixture_meV_per_atom": 24}, "notes_on_the_results": {"notes": ["The relaxed crystal is itself among the listed phases, one from Alexandria.", "No lower state came from starting with parallel or opposed spins."]}, "run_times": {"relaxation_and_ground_state": ["The learned potential PET-MAD, first guess at the structure, which DFT may not use (6 atoms): 12 s on 4 vCPUs (AMD EPYC).", "r²SCAN single point, 15 runs: from 6 s (6 atoms, 7×7×7 k-mesh, light settings) to 24 s (6 atoms, 7×7×7 k-mesh, spin-polarised, light settings) on 4 vCPUs (AMD EPYC), summing to 3.3 min.", "r²SCAN single point, 3 runs (12 atoms, spin-polarised, light settings): from 18 s (200 k-points) to 21 s (216 k-points) on 16 vCPUs (AMD EPYC), summing to 59 s.", "r²SCAN relaxation (6 atoms, 432 k-points, 5 steps): 13 s on 4 vCPUs (AMD EPYC).", "r²SCAN single point with band energies (6 atoms, 484 k-points, bands at 247 k-points): 15 s on 4 vCPUs (AMD EPYC).", "Together these used 31 vCPU-minutes."]}}